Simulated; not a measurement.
{"formula": "InRuSbO6", "space_group": "P4_2nm", "property": "Bader charges", "method": {"name": "r²SCAN, with Bader's analysis of the density", "program": "our DFT code", "known_error": "In our tests on over 100 crystals, our DFT code's and VASP's mean charges of an element differed by 0.01 e in the median, and by about 0.3 e at most, in perchlorates, where our DFT code's match a calculation with all the electrons."}, "notes": ["A Bader charge is not an oxidation state: in a salt it's usually smaller, and in an alloy it also counts how the atoms share the space.", "Our own script averages the atoms' charges, and gives any maximum of the density on a bond between two like atoms of a non-metal or metalloid to those atoms.", "The values leave out spin–orbit coupling.", "The remaining notes are on the crystal's structure and ground state.", "The magnetic orders were compared without spin–orbit coupling, which is strong on Ru, and can change which is lowest.", "r²SCAN can choose the wrong magnetic order, or give one to a crystal that really has none."], "caution": "The crystal's structure or ground state is in some doubt; see the notes after the results.", "structure": {"cell": {"a": 4.69, "c": 9.576}, "sites": [["In", "2a", 0, 0, 0], ["Ru", "2a", 0, 0, 0.3346], ["Sb", "2a", 0, 0, 0.6672], ["O", "4c", 0.1827, 0.1827, 0.499], ["O", "4c", 0.1999, 0.1999, 0.1738], ["O", "4c", 0.2029, 0.2029, 0.8236]], "relaxed_in": "r²SCAN", "starting_structure": "a calculated one from the Alexandria database"}, "values": {"mean_charges_e": {"In": 2.04, "Ru": 1.95, "Sb": 3.03, "O": -1.17}, "mean_basin_volumes_Å3": {"In": 11.2, "Ru": 10.9, "Sb": 9.4, "O": 12.3}}, "ground_state": {"method": "r²SCAN", "program": "our DFT code", "energy_above_hull_meV_per_atom": 45, "magnetic_order": "antiferromagnetic"}, "notes_on_the_results": {"notes": ["The remaining notes are on the crystal's structure and ground state.", "Without a U, the gap in r²SCAN of a compound with moments on an open d shell can be several times too narrow."]}, "run_times": {"this_property": ["Our DFT code, r²SCAN single point with Bader charges (36 atoms, 100 k-points, spin-polarised): 37 s on 16 vCPUs (AMD EPYC)."]}}